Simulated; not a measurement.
{"formula": "CaPb3Zr4O12", "space_group": "P1", "property": "relaxed structure and formation energy", "method": {"name": "r²SCAN", "program": "dft", "known_error": "On oxides and halides in our tests, it missed measured formation enthalpies by 0.07 eV per atom and volumes by 1% on average. Its competing phases and elements may have used any of our builds. Put on one zero, their energies agreed within 0.13 meV per atom in nine of ten, but about one magnetic run in fifty ended in another state."}, "notes": ["DFT took every step of the relaxation. No distortion of lower symmetry was looked for, except any that an order of spins or orbitals brings, so the crystal may be unstable against one.", "The values with spin–orbit coupling rest on a further run, with no atom moved. All the others leave it out. In our tests on four compounds of Pb, formation energies lay 0.12 eV per atom below measured enthalpies on average without the coupling, and 0.03 below with it.", "The hull is built from a list of measured and predicted phases of these elements, in the same method. Most of those were relaxed by a learned potential and then loosely by DFT, which in a few left the potential's cell as it was.", "In our tests the cohesive energies of 22 transition metals missed by 0.4 eV per atom on average, and a compound carries its elements' errors in proportion.", "Without spin–orbit coupling, which lowers free atoms of Tl, Pb, Bi and Po, the cohesive energy is too high.", "A label such as Pb1 counts that element's sites, in the structure's order.", "The formation energy is relative to fcc Ca, fcc Pb, ω-Zr (lower in r²SCAN than its usual form) and O₂ molecules.", "Our list of phases has no other structure of this formula, so none was compared.", "The gap in r²SCAN is typically 20 to 30% too narrow, by our tests.", "With spin–orbit coupling a gap in r²SCAN is usually too narrow, so it needn't be nearer the real one than the gap without."], "caution": "Some of these results are doubtful; see the notes after them.", "structure": {"cell": {"a": 5.829, "b": 5.881, "c": 8.233, "alpha": 90.75, "beta": 90.02, "gamma": 90.15}, "sites": [["Ca", "1a", 0.0003, 0.0051, -0.0056], ["Pb", "1a", -0.0049, 0.0162, 0.4839], ["Pb", "1a", 0.5114, 0.5196, 0.9851], ["Pb", "1a", 0.5185, 0.5167, 0.4868], ["Zr", "1a", 0.0086, 0.5614, 0.7222], ["Zr", "1a", 0.0088, 0.5518, 0.2171], ["Zr", "1a", 0.5018, 0.0577, 0.7234], ["Zr", "1a", 0.5038, 0.0526, 0.217], ["O", "1a", 0.0609, 0.5976, 0.464], ["O", "1a", 0.2112, 0.8682, 0.7536], ["O", "1a", 0.2216, 0.2836, 0.159], ["O", "1a", 0.272, 0.799, 0.1712], ["O", "1a", 0.2862, 0.3544, 0.7389], ["O", "1a", 0.4519, 0.0906, 0.4636], ["O", "1a", 0.5955, 0.0921, 0.964], ["O", "1a", 0.712, 0.3612, 0.2362], ["O", "1a", 0.7404, 0.811, 0.6748], ["O", "1a", 0.7649, 0.3152, 0.6772], ["O", "1a", 0.794, 0.858, 0.2323], ["O", "1a", 0.9407, 0.5936, 0.9651]], "relaxed_in": "r²SCAN", "before_relaxation": {"source": "a calculated one from the Materials Project", "space_group": "P1", "cell": {"a": 5.878, "b": 5.955, "c": 8.352, "alpha": 91.07, "beta": 90.04, "gamma": 90.17}, "sites": [["Ca", "1a", 0, 0, 0], ["Pb", "1a", 0.0003, 0.0184, 0.4881], ["Pb", "1a", 0.5101, 0.52, 0.9876], ["Pb", "1a", 0.5155, 0.517, 0.4898], ["Zr", "1a", 0.0068, 0.5615, 0.7229], ["Zr", "1a", 0.0088, 0.5509, 0.2187], ["Zr", "1a", 0.502, 0.0574, 0.7247], ["Zr", "1a", 0.5048, 0.0526, 0.2184], ["O", "1a", 0.0652, 0.5959, 0.464], ["O", "1a", 0.2035, 0.8758, 0.7543], ["O", "1a", 0.22, 0.2821, 0.158], ["O", "1a", 0.2743, 0.7971, 0.1683], ["O", "1a", 0.2935, 0.363, 0.7361], ["O", "1a", 0.4444, 0.0855, 0.4632], ["O", "1a", 0.5972, 0.0894, 0.9633], ["O", "1a", 0.7113, 0.3618, 0.2359], ["O", "1a", 0.7308, 0.8022, 0.6739], ["O", "1a", 0.7721, 0.3073, 0.6735], ["O", "1a", 0.7963, 0.8598, 0.2331], ["O", "1a", 0.9389, 0.5938, 0.9648]]}}, "values": {"formation_energy_eV_per_atom": -2.917, "energy_above_hull_meV_per_atom": 42, "cohesive_energy_eV_per_atom": 6.29, "band_gap_eV": 3.65, "density_g_per_cm3": 7.17, "volume_Å3_per_atom": 14.11, "magnetic_order": "none", "formation_energy_with_spin_orbit_eV_per_atom": -2.869, "band_gap_with_spin_orbit_eV": 3.3, "dimensions_of_bonding": 3, "is_polar": true, "nearest_neighbours_Å": {"Zr–O": 2.03, "Ca–O": 2.43, "Pb–O": 2.45}, "neighbours": {"Ca": "6 O at 2.43 to 2.48 Å [1 more O at 3.23 Å]", "Pb1, Pb2 and Pb3": "6 O at 2.45 to 2.72 Å [more O from 3.16 Å]", "Zr1, Zr2, Zr3 and Zr4": "6 O at 2.03 to 2.20 Å [ZrO₆ octahedron, angles 80 to 103°]", "O1, O5, O6, O8, O9 and O10": "2 Zr at 2.03 to 2.19 Å (155 to 161° apart) and 2 Pb at 2.45 to 2.72 Å", "O2, O3, O4, O7, O11 and O12": "2 Zr at 2.04 to 2.20 Å (148 to 159° apart), 1 Ca at 2.43 to 2.48 Å and 1 Pb at 2.54 to 2.71 Å"}, "shortest_distances_of_other_pairs_Å": {"Ca–Zr": 3.26, "Pb–Zr": 3.34}, "lowest_mixture_of_other_formulas": [{"formula": "Ca2Zr7O16", "space_group": "R-3", "share_of_atoms": 0.625, "formation_energy_eV_per_atom": -3.687, "structure_is_by_analogy": true}, {"formula": "PbO", "space_group": "P4/nmm", "share_of_atoms": 0.3, "formation_energy_eV_per_atom": -1.248, "structure_is_from": "the Materials Project"}, {"formula": "ZrO2", "space_group": "P2_1/c", "share_of_atoms": 0.075, "formation_energy_eV_per_atom": -3.742, "structure_is_from": "the Materials Project"}], "energy_above_that_mixture_meV_per_atom": 42}, "notes_on_the_results": {"notes": ["Through its 6 O, Ca shares a face with 1 Zr, edges with 3 Zr, and corners with 6 Pb and 3 Zr. Through its 6 O, Pb1 shares a face with 1 Zr, edges with 3 Zr, and corners with 2 Ca, 4 Pb (Pb–O–Pb 103 to 109°) and 3 Zr. Through its 6 O, Pb2 shares a face with 1 Zr, edges with 3 Zr, and corners with 4 Ca, 2 Pb (Pb–O–Pb 103 to 109°) and 3 Zr. Through its 6 O, Pb3 shares a face with 1 Zr, edges with 3 Zr, and corners with 6 Pb (Pb–O–Pb 103 to 109°) and 3 Zr. Through its 6 O, each Zr shares faces with 0 to 1 Ca and 0 to 1 Pb, edges with 0 to 2 Ca and 1 to 3 Pb, and corners with 0 to 2 Ca, 1 to 3 Pb and 6 Zr (Zr–O–Zr 148 to 161°).", "Started from a learned potential's guess instead, DFT relaxes the crystal into another form, which isn't clearly lower.", "No moments survive from a start with parallel spins.", "Whether the band gap is direct is left open, since the calculated cell is nearly 2 copies of a smaller one, whose bands it folds together."]}, "run_times": {"relaxation_and_ground_state": ["The learned potential PET-MAD, first guess at the structure, which DFT may not use (20 atoms): 16 s on 4 vCPUs (AMD EPYC).", "r²SCAN single point, 3 runs (20 atoms): from 9 s (24 k-points) to 53 s (150 k-points) on 4 vCPUs, summing to 88 s.", "r²SCAN single point, 2 runs (20 atoms): 10 s (36 k-points, spin-polarised) and 21 s (150 k-points) on 16 vCPUs (AMD EPYC).", "r²SCAN relaxation, 2 runs (20 atoms, 36 k-points, 6 steps): 15 to 18 s each on 16 vCPUs (Intel Xeon).", "r²SCAN relaxation, 2 runs (20 atoms): 40 s (36 k-points, 6 steps) and 59 s (24 k-points, 7 steps) on 4 vCPUs (AMD EPYC).", "r²SCAN single point with band energies, 2 runs (20 atoms, 36 k-points): 13 s (bands at 29 k-points) and 33 s (bands at 132 k-points) on 16 vCPUs (AMD EPYC).", "r²SCAN+SOC single point with band energies (20 atoms, 24 k-points, bands at 12 k-points): 60 s on 4 vCPUs (AMD EPYC).", "r²SCAN+SOC single point with band energies (20 atoms, 24 k-points, with a search for the band edges over many further k-points): 47 s on 16 vCPUs (AMD EPYC).", "Together these used 59 vCPU-minutes."]}}